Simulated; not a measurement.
{"formula": "Cu2MgSiTeSe3", "space_group": "Cm", "property": "point defect", "of": {"defect": "N on Te's site"}, "method": {"name": "HSE06 supercell at one k-point, with the atoms held where r²SCAN left them after a search in PBEsol, and corrected for its size", "program": "VASP 6.6.1, with our DFT code for the band gap and the permittivities, and pydefect 0.10.1 for the correction"}, "notes": ["Charges from +1 to −1 were calculated, in a supercell of 48 atoms whose images lie 10.7 Å apart. There, at one mean-value k-point, away from Γ, VASP relaxed eight defect structures with PBEsol, and then, with r²SCAN, the best at each charge that the defect held. A relaxation stops, often at its first step in the second functional, once it is predicted to gain under 4 meV more in the first or 8 meV in the second, and that gain is counted. One that runs out of steps may have up to 50 meV left. The size correction (after Kumagai and Oba) uses a static permittivity of 9.5 to 10.0 by axis.", "Only the nearest neighbours are listed, so longer bonds may be left out.", "A shallow level's depth isn't the hybrid's own, since the model takes its mass and permittivity from the study in r²SCAN.", "The remaining notes are on the crystal's structure and ground state.", "r²SCAN puts Cu's and Ag's filled d levels too high, so such a compound's gap is typically 0.6 to 1.1 eV too narrow, and can close."], "caution": "Some of these results are doubtful; see the notes after them.", "values": {"host_band_gap_eV": 1.78, "stable_charges": [0, -1], "transition_levels": [{"charges": "0/-1", "above_valence_band_eV": 0.08, "below_conduction_band_eV": 1.7, "kind": "shallow acceptor"}]}, "structure": {"cell": {"a": 8.221, "b": 8.182, "c": 6.846, "beta": 125.95}, "sites": [["Cu", "4b", 0, 0.2374, 0], ["Mg", "2a", 0.4959, 0, 0.4671], ["Si", "2a", 0.9797, 0, 0.4823], ["Te", "2a", 0.3571, 0, 0.7535], ["Se", "2a", 0.885, 0, 0.7397], ["Se", "4b", 0.3611, 0.2746, 0.2292]], "relaxed_in": "r²SCAN", "starting_structure": "a calculated one from the Open Quantum Materials Database"}, "ground_state": {"method": "r²SCAN", "program": "our DFT code", "energy_above_hull_meV_per_atom": 49, "magnetic_order": "none"}, "notes_on_the_results": {"notes": ["VASP then ran HSE06 on two of the defect's structures and on the perfect cell, with the atoms held. Those are the states that were stable in r²SCAN or might become so, and the hybrid hasn't tested any other charge. The valence-band top is the perfect cell's highest level, moved by r²SCAN's step from its k-point to the true top, and the gap of 1.8 eV is HSE06's by our DFT code. These values leave out spin–orbit coupling, which narrows the ground state's gap by 0.04 eV.", "As the Fermi level rises through the gap, the defect's charge goes from 0 to −1. (0/−1) is shallow: no deeper state of its hole was found, and a hydrogen-like model with a calculated band mass of 0.56 free-electron masses binds it by roughly 0.08 eV. No positive state was found to be stable in the gap.", "Counting from the valence-band top, the study from r²SCAN's energies, in the same gap, has (0/−1) shallow, about 0.08 eV from the valence-band top by a hydrogen-like model.", "At a charge of −1, it has 1 Si at 1.70 Å, 2 Cu at 1.99 Å and 1 Mg at 2.06 Å, where Te had 1 Si at 2.51 Å, 2 Cu at 2.55 Å and 1 Mg at 2.79 Å, and lies 0.4 Å off the site, and 2 Cu atoms have moved 0.8 Å towards the defect's site.", "In HSE06 some of the charge is in a band at a charge of 0, so that state is left out.", "These further numbers aren't settled. A state at a charge of 0 isn't counted, since some of the charge is in a band. If it is counted, then by HSE06's own states, at 0 and −1, (0/−1) lies 0.10 eV above the valence-band top. The energy of so spread a hole depends on the cell. At its one k-point, the perfect crystal's highest filled level lies 0.19 eV below the valence-band top, and the hole gains up to 0.12 eV by exchange with itself."], "on_the_method": {"known_error": "Only two deep acceptors' levels were checked, which were 0.06 and 0.13 eV deeper than measured."}}, "run_times": {"this_property": ["Our DFT code, r²SCAN single point (8 atoms, 60 k-points): 10 s on 4 vCPUs (AMD EPYC).", "Our DFT code, HSE06 single point with band energies (8 atoms, 75 k-points, bands at 4 k-points): 1.7 min on 16 vCPUs (AMD EPYC).", "Our DFT code, r²SCAN single point with band energies (8 atoms, 5×5×5 k-mesh, bands at 4 k-points): 16 s on 4 vCPUs (AMD EPYC).", "Our DFT code, r²SCAN DFPT Γ-point phonons, permittivity and Born charges with their ground state (8 atoms, 128 k-points, 432-point k-mesh for the density and further k-points of its own for the field's response): 2.3 min on 16 vCPUs (AMD EPYC).", "pydefect, finite-size charge corrections, 8 runs: 2 to 4 s each on 4 vCPUs, summing to 28 s.", "Its runs, timed or not, include those on the perfect crystal, and the semilocal search for the defect's structures."]}}